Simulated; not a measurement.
{"step": "BH3* + I* → BH2* + HI*", "covered_by": "I*, 7 in the cell, or 6.3 a nm²", "face": "Mo(321)", "about": "Part of a network of reactions for the thermal atomic layer deposition of Mo on itself. The slab was cut from the crystal at rev-vdW-DF2's lattice (a = 3.149 Å), and is 8.2 Å thick, with its lowest 45% of atoms held. It has narrow (110) terraces, between close-packed steps. In rev-vdW-DF2's tests of this slab with Cl, CO and an adatom, a finer k-mesh than the energies' moved an energy of adsorption by up to 0.02 eV (0.9%), a wider cell (where the site was the same) by 0.010 eV (0.5%), and more held layers by 0.007 eV (0.4%), where the percentages are of those energies' mean size.", "method": "Plane-wave PAW DFT in our DFT code. rev-vdW-DF2 made the structures and vibrations, from starts that learned potentials proposed, and r²SCAN+rVV10, optB88-vdW and RPBE are single points on those structures. optB88-vdW is close kin to rev-vdW-DF2, so their agreement shows little. RPBE has no dispersion, so it binds large fragments too weakly, to the slab and to each other. A star marks what is adsorbed. Energies are electronic, with no zero-point energy unless they say so. PET-MAD ran with D3 dispersion. The slab is Mo66, with its lowest 30 atoms held, in a cell of 1.11 nm² by 25 Å, with a dipole correction. Its k-mesh is 2×2 shifted for structures and 3×3 for energies, which are extrapolated from a Gaussian smearing of 0.2 eV. Each energy had a search for lower electronic states. rev-vdW-DF2's also tested for a magnet, and the other methods have spin only where it found one. In a bond or a structure the slab's atoms are marked (s) and the layer's (l), and z is from the slab's highest atom under the layer alone. Atoms count as bonded within 1.22 times the sum of their covalent radii plus 0.1 Å, and hollows of different stacking aren't told apart. Wavenumbers are with the slab held still, so by the reduced mass the stretch of a bond to one of its atoms is too low, by up to about half where that atom is much the lighter. The layer is held still too, so the stretch of a heavy atom's bond to one of its light atoms can be several times too low. The layer's copies are spectators, and whatever the equation names is added to them. Every structure has that same count, which stay whole on the slab but are arranged anew, and its energy is taken against the layer alone, as its own search arranged it, which needn't be the lowest way. What is added can squeeze the spectators into the rest of a small cell, which can cost more than on a wide face at this coverage. Only a metal atom that is added, bare or in a complex, may bond to spectators, and not if one of its ligands is their like. Any other bond to one counts as another species, and so as another step. Whether such a layer would form, or last at a process's temperature, isn't tested here. Each reactant and product is at its lowest found, in a cell of its own with the whole layer.", "the_layer_alone_in_rev-vdW-DF2": {"copies_by_their_bonds": {"I to 3 Mo": 3, "I to 2 Mo": 3, "I to 5 Mo": 1}}, "search": "The learned potential PET-MAD began 36 scans and 80 guesses with the bonds half made, tried tops in 80 further arrangements of the spectators, and refined the lowest. A further search put DFT's top on the clean face among the spectators. DFT tried only the lowest few paths, and a lower one may exist. Moves between sites, of the spectators too, are taken to be faster than the step.", "known_errors": ["Against 15 barriers of small molecules on Ru, Rh, Ir and NiAl, derived from measurements (three are those of functionals that match molecular beams, one of them RPBE), the mean absolute error was 0.41 eV (46% of the mean size) in rev-vdW-DF2, 0.50 (55%) in r²SCAN+rVV10, 0.35 (39%) in optB88-vdW and 0.16 (18%) in RPBE. On average rev-vdW-DF2 put the 7 from the gas 0.56 eV (77%) too low, the 5 splittings on the surface 0.29 eV (31%) too low and the 3 recombinations 0.28 eV (22%) too high. In rev-vdW-DF2, 29 differences between them of over 0.2 eV (0.87 on average) were 58% off, and 86% had the right sign. So rev-vdW-DF2 missed our pass mark (0.2 eV and 25%, with differences under 50% off and 85% right in sign). RPBE met it. Trends between faces are barely tested. No measured case had a halogen, a precursor or a large ligand, or was on Mo or a silicide.", "That check is of clean faces. Among spectators only two values were checked, water's binding among O on Ru and CO's barrier to burning among O on Rh (with 0.44 of a layer, against the measured 0.5), and the mean absolute error was 0.18 eV (20% of the mean size) in rev-vdW-DF2, 0.33 (37%) in r²SCAN+rVV10, 0.18 (21%) in optB88-vdW and 0.27 (30%) in RPBE. These are too few for a pass.", "A lower arrangement may exist. A fragment that is no step's reactant has seldom had such a start.", "Of 161 random states and tops on covered faces, a search twice as long from another seed found one lower by over 0.1 eV for 29 (18%), by 1.12 eV at most, and only a higher one for 25. It found one for 1 of the 2 that had none.", "In 14 random cases with no spin in the narrower cells, VASP's r²SCAN+rVV10 gave the saddles' heights over their two ends within 0.008 eV of this program's on average (1.0% of their mean size), and 0.04 eV at worst."], "outcome": "The top is a saddle that was converged on DFT's forces, with a negative curvature along its mode. DFT relaxations from its two sides gave the structures before and after it. Those could stop at 0.05 eV/Å, so either may be a shelf and no true minimum.", "top_above_the_reactants_eV": {"covered": {"rev-vdW-DF2": 2.21, "r²SCAN+rVV10": 2.43, "optB88-vdW": 2.31, "RPBE": 2.27, "range": "0.22 eV, 10% of their mean size (0.22 eV without RPBE)"}, "clean": {"rev-vdW-DF2": 2.6, "r²SCAN+rVV10": 2.8, "optB88-vdW": 2.6, "RPBE": 2.55}}, "top_above_the_products_eV": {"covered": {"rev-vdW-DF2": 0.92, "r²SCAN+rVV10": 1.02, "optB88-vdW": 0.93, "RPBE": 0.9, "range": "0.12 eV, 13% of their mean size (0.10 eV without RPBE)"}, "clean": {"rev-vdW-DF2": 0.76, "r²SCAN+rVV10": 0.78, "optB88-vdW": 0.78, "RPBE": 0.8}}, "reaction_energy_eV": {"covered": {"rev-vdW-DF2": 1.29, "r²SCAN+rVV10": 1.41, "optB88-vdW": 1.37, "RPBE": 1.37, "range": "0.12 eV, 9% of their mean size (0.12 eV without RPBE)", "signs": "agree"}, "clean": {"rev-vdW-DF2": 1.83, "r²SCAN+rVV10": 2.01, "optB88-vdW": 1.82, "RPBE": 1.75}}, "rise_of_the_top_from_the_clean_face_eV": {"rev-vdW-DF2": 1.2, "r²SCAN+rVV10": 1.31, "optB88-vdW": 1.25, "RPBE": 1.52, "range": "0.32 eV, 24% of their mean size (0.11 eV without RPBE)", "signs": "agree"}, "rates": {"about": "By transition-state theory, at kT/h over the highest in free energy of the top and the two sides, with no tunnelling, diffusion or count of equivalent paths. Where two fragments meet, a constant is per site, and is to be multiplied by both coverages. The adsorbate's atoms vibrate harmonically on a rigid slab, with imaginary modes and those under 50 cm⁻¹ raised to that, which understates the entropy of what is loosely bound. They leave out the layer's own vibrations and the entropy of its arrangements.", "°C": [200, 300, 400], "forward": {"rev-vdW-DF2_zero_point_change_to_the_top_eV": -0.16, "rev-vdW-DF2_prefactor_over_the_top_at_300_°C_per_s": "1.9e+13", "log10_rate_constant_per_s": {"rev-vdW-DF2": [-8.7, -4.8, -2.1], "r²SCAN+rVV10": [-11.0, -6.7, -3.7], "optB88-vdW": [-9.8, -5.7, -2.8], "RPBE": [-9.3, -5.3, -2.5], "range": [2.3, 1.9, 1.6], "range_without_RPBE": [2.3, 1.9, 1.6]}}, "backward": {"rev-vdW-DF2_zero_point_change_to_the_top_eV": -0.09, "rev-vdW-DF2_prefactor_over_the_top_at_300_°C_per_s": "6.4e+12", "log10_rate_constant_per_s": {"rev-vdW-DF2": [4.0, 5.5, 6.7], "r²SCAN+rVV10": [2.9, 4.7, 5.9], "optB88-vdW": [3.8, 5.4, 6.6], "RPBE": [4.2, 5.7, 6.8], "range": [1.3, 1.0, 0.9], "range_without_RPBE": [1.1, 0.8, 0.8]}}}, "in_rev-vdW-DF2": {"apart": {"BH3*": "B to 4 Mo; H to 1 Mo (×3)", "I*": "I to 2 Mo", "BH2*": "B to 4 Mo; H to 1 Mo (×2)", "HI*": "I to 1 Mo"}, "along_the_path": {"before": {"eV_against_the_top_on_the_structures_mesh": -0.57, "parting_B1–H4_Å": 1.26, "forming_H4–I5_Å": 3.22, "bonded": "B to 4 Mo; H to 1 Mo (×3)"}, "top": {"eV_against_the_top_on_the_structures_mesh": 0.0, "parting_B1–H4_Å": 1.63, "forming_H4–I5_Å": 1.87, "bonded": "B to 4 Mo; H to 1 Mo (×2)"}, "after": {"eV_against_the_top_on_the_structures_mesh": -0.36, "parting_B1–H4_Å": 2.88, "forming_H4–I5_Å": 1.64, "bonded": "B to 4 Mo; H to 1 Mo (×2)"}}, "at_the_top": {"bonds_to_the_slab_Å": {"B1–Mo(s)": [2.32, 2.35, 2.39, 2.43], "H2–Mo(s)": [1.93], "H3–Mo(s)": [1.92]}, "own_bonds_Å": {"B1–H2": 1.36, "B1–H3": 1.28, "H4–I5": 1.87}, "bader_charge_e": -0.99, "bader_charges_e": {"B1": 0.2, "H2": -0.45, "H3": -0.5, "H4": 0.0, "I5": -0.24}, "work_function_eV": {"the_layer_alone": 4.52, "with_it": 4.82}, "wavenumbers_cm-1": "779i 39 46 85 279 398 501 547 613 697 753 1099 1253 1463 1881", "to_the_nearest_spectators_Å": ["I5–I(l) 3.74", "H3–I(l) 3.79", "I5–I(l) 3.80"], "structure_Å": "B1 0.00 0.00 0.32; H2 -1.12 0.77 0.33; H3 -0.11 -1.00 1.12; H4 0.12 0.48 1.88; I5 -0.13 0.49 3.73; Mo(s) -1.16 0.69 -1.60; Mo(s) 0.86 -1.18 -1.62; Mo(s) 1.76 1.10 -0.70; Mo(s) -1.16 -2.04 -0.10; I(l) 0.78 3.62 1.91; I(l) 2.98 -3.18 1.36; I(l) 3.11 0.46 1.74"}}, "doubts": ["Some of these results are doubtful; see the notes after them."], "notes_on_the_results": {"doubts": ["In rev-vdW-DF2 1 of 6 starts of HI* didn't stay as they were. The lowest of those became H* + I*, 0.00 eV below the given state, which may be short-lived."]}, "run_times": ["a search for a fragment's layers with the learned potential PET-MAD (78 atoms): 1,413 s on 16 vCPUs (AMD EPYC).", "anneals by molecular dynamics, and relaxations with a learned potential, and not DFT (73 atoms): 92 s on one shared H100.", "relaxations with a learned potential, and not DFT (73 atoms): 1 s on one shared H100.", "rev-vdW-DF2 relaxation of a slab in our DFT code, 5 runs (73 atoms): 77 to 233 s each on 16 vCPUs (AMD EPYC).", "rev-vdW-DF2 single point on a slab in our DFT code, with a search for lower electronic states, 3 runs (73 to 78 atoms): 36 to 713 s each on 16 vCPUs (AMD EPYC, Intel Xeon).", "a search for a fragment's poses with the learned potential PET-MAD (70 atoms): 90 s on 16 vCPUs (Intel Xeon).", "a search for a step's saddles with the learned potential PET-MAD, 3 runs (71 to 78 atoms): 534 to 1,625 s each on 16 vCPUs (AMD EPYC, Intel Xeon).", "a search for a fragment's poses among spectators with the learned potential PET-MAD (77 atoms): 323 s on 16 vCPUs (Intel Xeon).", "rev-vdW-DF2 search for a saddle and its ends in our DFT code, with the learned potential PET-MAD choosing the steps (78 atoms): 1,010 s on 16 vCPUs (Intel Xeon).", "r²SCAN+rVV10 single point on a slab in our DFT code, with a search for lower electronic states, 2 runs (73 to 78 atoms): 234 to 334 s each on 16 vCPUs (AMD EPYC, Intel Xeon).", "optB88-vdW single point on a slab in our DFT code, with a search for lower electronic states, 2 runs (73 to 78 atoms): 74 to 87 s each on 16 vCPUs (AMD EPYC).", "RPBE single point on a slab in our DFT code, with a search for lower electronic states, 2 runs (73 to 78 atoms): 60 to 72 s each on 16 vCPUs (AMD EPYC, Intel Xeon).", "rev-vdW-DF2 force constants of an adsorbate by finite differences in our DFT code (78 atoms): 1,128 s on 16 vCPUs (Intel Xeon)."]}